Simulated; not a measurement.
{"series": "Guests put into the same voids of amorphous Ir₄₅Ta₅₅, in which only the guest changes", "guest": "Ag", "host": "amorphous Ir₄₅Ta₅₅", "what": "One extra Ag atom, put in turn into each cell's roomiest void and the roomiest that lies 4.5 Å or more from that, and the lowest way that was found out of the place in which it comes to rest. That can be the site of a host atom, which it has pushed away. These are single hops, often uphill or with neighbours moving too, and not a path across the film.", "method": "Plane-wave PAW DFT in our DFT code, in neutral cells at the host's own lattice, with a Gaussian smearing of 0.1 eV and no vibrational terms. r²SCAN relaxed the atoms to about 0.025 eV/Å, and ran climbing-image elastic bands to 0.06, at the one k-point (¼, ¼, ¼) and without the program's default test that a top has only one unstable direction. Its energies are single points with a search for lower electronic states, on a shifted 2×2×2 mesh, with a smooth cutoff centred on 570 eV, and are extrapolated to no smearing. PBEsol and RPBE have the same structures, scaled to the host's volume in that functional, with no relaxation or search of their own, so a very low barrier can come out negative. They start from r²SCAN's state, or for a foreign guest from V to Ni afresh, with a moment on it.", "search": "The learned potential PET-MAD-S 1.6 let the guest fall, up to six times, to any lower state that it found within 2 Å or behind a barrier under 0.3 eV. It then pulled it in up to 16 directions until it rested in a well 2 Å or more away, and relaxed up to six of those paths. r²SCAN ran up to four of the lowest. From r²SCAN's start, another learned potential then made bands to up to 32 points around the guest, and r²SCAN ran up to three of the lowest. Where r²SCAN met a lower start, both searches proposed again from there, for up to six rounds in all. r²SCAN's lowest band from the last start that moves the guest 1.8 Å or more is given, with any that ends in a well preferred. In 1 of the voids a like guest's result pointed to a much lower path or site, so its path, or its whole structure with this guest in its place, was tried too, with more rounds from any lower start. ", "definitions": "The solution energy is the cell's with the guest, less the host's and that of an atom of the guest's element. Where the host relaxed to a lower state once the guest was taken out, that state is the reference (host_settled_by_eV). The barrier is the path's top over its start, and the top over the element is the sum of those two. Any settling of the glass along the path counts in its top and end. An element's reference is its crystal, relaxed in each functional: face-centred cubic Ag. A rate is (kT/h) exp(−barrier/kT), with that prefactor assumed, for a guest that is already at the start. It ignores the hop back, and so is no rate of diffusion. Neighbours lie within 0.45 Å of the sum of the two covalent radii. Charges and volumes are Bader's, and are null where the program warned of unstable basins at or beside the guest, and for Be, whose charges proved erratic. Moments are Hirshfeld's, and in a host that is otherwise no magnet a small one on the cell alone may be an artefact. atoms_near lists those within 3.6 Å of the guest, by their x, y and z from it in Å. band is at the one k-point, and gives each image's distance of the guest from its start in Å, and its energy in eV. Of the other bands, an unfinished one was usually stopped as too high, so its top is no saddle, and one to no well ends under 0.05 eV below its top. band's_warnings are the program's own codes. estimated_change_at_a_relaxed_volume_eV comes from the pressures and the bulk modulus, and isn't included in any value.", "lab_check": "This missed its check. In 16 scored cases in glasses of metals alone, the main method's mean barrier was on average 48% from the measured activation energy of diffusion (Hahn et al., 1987; Dörner and Mehrer, 1991; Sharma et al., 1994; Faupel et al., 2003; Rigoni et al., 2024), and too low in all, where our mark was 20%. So these single hops' barriers and rates shouldn't be taken for those of long-range diffusion. Changes between guests in one glass were off by a mean of 0.18 eV, or 65% of their measured size, and 8 of the 8 over 0.3 eV had the right sign. Ag's mean barrier in CuZr was 32% over a doubtful measurement that we had set aside beforehand. No solution energy was checked.", "known_errors": "Sites differ, so in nitrides and carbides a case's mean solution energy has a standard error of about 0.24 eV (34% of its typical size), and its mean barrier one of 0.23 eV (18%). In other hosts those are 0.16 eV (26%) and 0.18 eV (16%). A missed path leaves a barrier too high, and a missed site leaves a solution energy too high and usually its barrier too low. A settling of the glass that no run exposed counts as binding, and leaves a solution energy too low. The later rounds of the search lowered the first round's top by over 0.1 eV in 161 of 791 voids. In 5% of hops the motion across the top is chiefly the host's, so the barrier of the guest's own step may differ. In 15 cases, a search twice as hard from another seed moved 90 solution energies by a mean of 0.24 eV (31% of their mean size): 22 down and 14 up by over 0.1 eV, and at worst by 2.0. It moved 88 barriers by a mean of 0.29 eV (22% of their mean size): 22 down and 24 up by over 0.1 eV, and at worst by 2.5. It moved those 15 cases' mean barriers by a mean of 0.16 eV (12% of their mean size). Going from the one k-point to the mesh moved 1309 barriers of voids and vacancies by a mean of 0.05 eV (5% of their mean size), and a 3×3×3 mesh then moved 16 voids' barriers by a mean of 0.02 eV (1% of their mean size). VASP's r²SCAN, on the same structures, differed from 23 barriers by a mean of 0.005 eV (0.5% of their mean size). The test of a top's order left 13 voids' barriers unchanged, 12 of them in metallic glasses. Three more, in trial cells of nitrides, gave no comparison, as the repeat found a lower start. No larger cell was tried.", "the_host": {"cells": "3 periodic cells with no surface, chosen from four or five for a low energy and no strong Bragg peak, though so small a cell can be partly ordered or demixed. Learned potentials quenched them from the melt (NEP89, under 1 GPa, at about 40 and 100 K/ps; PET-MAD-S 1.6 at about 70 K/ps). The learned PET-MAD-S 1.6 annealed each briefly and kept whichever of 630 or more local disturbances, swaps of unlike atoms among them, lowered it, and r²SCAN relaxed it to about zero stress. Such a glass can still settle further, and a deposited film can be more porous, less pure or crystalline.", "atoms_in_a_cell": {"Ir": 45, "Ta": 55}, "in_r²SCAN_without_spin": {"density_g_cm3": 18.39, "one_cell's_rough_bulk_modulus_GPa": 260, "states_at_the_Fermi_level_per_eV_and_atom": 0.63, "mean_Bader_charges_e": {"Ir": -1.43, "Ta": 1.17}}}, "over_the_voids": {"solution_energy_eV": {"count": 6, "mean": {"r²SCAN": 1.27, "PBEsol": 0.98, "RPBE": 1.19}, "r²SCAN's_range": [0.52, 1.98], "r²SCAN's_standard_error": 0.23, "methods'_agreement_beyond_0.05_eV": {"on_each_member's_sign": {"agree": 5, "disagree": 0, "too_close_to_tell": 1}, "on_each_pair's_order": {"agree": 15, "disagree": 0}}}, "barrier_eV": {"count": 6, "mean": {"r²SCAN": 2.17, "PBEsol": 2.07, "RPBE": 2.0}, "r²SCAN's_range": [1.19, 3.31], "r²SCAN's_standard_error": 0.36, "methods'_agreement_beyond_0.05_eV": {"on_each_member's_sign": {"agree": 6, "disagree": 0}, "on_each_pair's_order": {"agree": 15, "disagree": 0}}}, "top_over_the_element_eV": {"count": 6, "mean": {"r²SCAN": 3.44, "PBEsol": 3.05, "RPBE": 3.19}, "r²SCAN's_range": [4.8], "r²SCAN's_standard_error": 0.31, "methods'_agreement_beyond_0.05_eV": {"on_each_member's_sign": {"agree": 6, "disagree": 0}, "on_each_pair's_order": {"agree": 13, "disagree": 0, "too_close_to_tell": 2}}}}, "voids": [{"cell": 1, "took_the_site_of_a_host_atom": "Ir", "solution_energy_eV": {"r²SCAN": 1.98, "PBEsol": 1.75, "RPBE": 1.92}, "barrier_eV": {"r²SCAN": 1.19, "PBEsol": 0.97, "RPBE": 1.1}, "top_over_the_element_eV": {"r²SCAN": 3.18, "RPBE": 3.02}, "end_over_start_eV": {"r²SCAN": -0.08, "PBEsol": -0.17, "RPBE": -0.07}, "log10_of_the_hop's_rate_per_s": {"100 °C": {"r²SCAN": -3.2, "PBEsol": -0.2, "RPBE": -1.9, "spread": 3.0}, "400 °C": {"r²SCAN": 4.2, "PBEsol": 5.9, "RPBE": 4.9, "spread": 1.7}}, "in_r²SCAN": {"start's_distance_from_the_void_Å": 1.4, "at_the_start": {"neighbours": {"Ir": {"count": 2, "shortest_Å": 2.66, "mean_Å": 2.95}, "Ta": {"count": 10, "shortest_Å": 2.57, "mean_Å": 2.97}}, "charge_e": -0.74, "volume_Å³": 17.9, "moment_μB": 0.0, "atoms_near": "Ta 0.12 -0.09 2.57; Ir -0.47 1.83 -1.87; Ta -0.46 -1.79 -1.98; Ta 1.84 0.34 -2.13; Ta 2.70 0.58 0.95; Ta -1.03 2.68 0.75; Ta -2.50 0.00 -1.63; Ta -2.00 -2.16 0.56; Ta 0.74 -3.02 0.40; Ir 2.65 -1.68 -0.79; Ta 1.64 2.80 -0.38; Ta -3.02 0.56 1.14"}, "host_atoms_displaced_over_1_Å_at_the_start": {"Ir": 1}, "rise_in_the_cell's_pressure_on_insertion_GPa": 2.45, "estimated_change_at_a_relaxed_volume_eV": {"solution_energy": -0.12, "barrier": 0.03}, "at_the_top": {"neighbours": {"Ir": {"count": 3, "shortest_Å": 2.6, "mean_Å": 2.7}, "Ta": {"count": 7, "shortest_Å": 2.57, "mean_Å": 2.89}}, "charge_e": -0.71, "volume_Å³": 17.1, "moment_μB": 0.0, "atoms_near": "Ta -1.36 0.52 2.12; Ir 1.66 -1.76 -0.95; Ir -1.71 1.61 -1.19; Ta 1.84 0.97 1.71; Ta 0.62 0.43 -2.59; Ta -0.55 -2.71 0.29; Ir 0.97 -1.59 2.17; Ta 0.46 2.90 -0.22; Ta -1.77 -1.40 -1.96; Ta 3.35 0.38 -1.14"}, "moving_most_across_the_top": "Ta, 2.7 Å from the guest", "at_the_end": {"neighbours": {"Ir": {"count": 5, "shortest_Å": 2.73, "mean_Å": 2.93}, "Ta": {"count": 8, "shortest_Å": 2.74, "mean_Å": 3.07}}, "charge_e": -0.33, "volume_Å³": 16.8, "moment_μB": 0.0}, "jump_Å": 2.38, "neighbours_left_behind": 5, "other_atoms_that_moved_over_1_Å": ["Ta 2.3", "Ir 2.0"], "band": [[0.0, 0.0], [0.3, 0.15], [0.7, 0.54], [1.0, 0.97], [1.4, 1.16], [1.8, 0.91], [2.0, 0.48], [2.2, 0.1], [2.4, -0.05]], "other_bands'_tops_eV": ["1.16", "1.16", "2.82 (unfinished)"], "moved_with_spin": false, "rise_in_the_cell's_pressure_from_start_to_top_GPa": -0.32}}, {"cell": 1, "solution_energy_eV": {"r²SCAN": 1.64, "PBEsol": 1.37, "RPBE": 1.61}, "barrier_eV": {"r²SCAN": 1.84, "PBEsol": 1.77, "RPBE": 1.65}, "top_over_the_element_eV": {"r²SCAN": 3.48, "PBEsol": 3.14, "RPBE": 3.26}, "end_over_start_eV": {"r²SCAN": 1.34, "PBEsol": 1.47, "RPBE": 1.25}, "log10_of_the_hop's_rate_per_s": {"100 °C": {"r²SCAN": -12.0, "PBEsol": -11.0, "RPBE": -9.4, "spread": 2.6}, "400 °C": {"r²SCAN": -0.7, "PBEsol": -0.1, "RPBE": 0.8, "spread": 1.5}}, "in_r²SCAN": {"start's_distance_from_the_void_Å": 1.1, "at_the_start": {"neighbours": {"Ir": {"count": 5, "shortest_Å": 2.75, "mean_Å": 2.96}, "Ta": {"count": 7, "shortest_Å": 2.53, "mean_Å": 2.77}}, "charge_e": -0.71, "volume_Å³": 16.3, "moment_μB": 0.0, "atoms_near": "Ta 1.39 0.87 -1.92; Ta 0.26 0.46 2.53; Ta -2.44 -0.37 0.90; Ta -0.07 -2.51 0.79; Ir 0.16 -1.78 -2.09; Ir 1.02 2.54 0.54; Ta -1.73 0.25 -2.32; Ta 2.75 0.74 0.70; Ir -0.93 2.56 -1.28; Ir -1.48 2.17 1.56; Ta 2.52 -1.73 -0.85; Ir -2.24 -2.09 -1.02"}, "host_atoms_displaced_over_1_Å_at_the_start": {}, "rise_in_the_cell's_pressure_on_insertion_GPa": 2.12, "estimated_change_at_a_relaxed_volume_eV": {"solution_energy": -0.09, "barrier": -0.08}, "at_the_top": {"neighbours": {"Ir": {"count": 3, "shortest_Å": 2.53, "mean_Å": 2.83}, "Ta": {"count": 7, "shortest_Å": 2.56, "mean_Å": 2.97}}, "charge_e": -0.59, "volume_Å³": 17.9, "moment_μB": 0.0}, "moving_most_across_the_top": "the guest", "at_the_end": {"neighbours": {"Ir": {"count": 4, "shortest_Å": 2.64, "mean_Å": 2.83}, "Ta": {"count": 7, "shortest_Å": 2.72, "mean_Å": 3.02}}, "charge_e": -0.58, "volume_Å³": 18.3, "moment_μB": 0.0}, "jump_Å": 2.88, "neighbours_left_behind": 6, "other_atoms_that_moved_over_1_Å": ["Ir 1.9"], "band": [[0.0, 0.0], [0.5, 0.3], [0.9, 1.06], [1.6, 1.6], [2.0, 1.73], [2.4, 1.65], [2.6, 1.48], [2.7, 1.31], [2.9, 1.24]], "other_bands'_tops_eV": ["1.73", "1.76", "1.76", "1.93 (unfinished)", "1.95 (unfinished)"], "moved_with_spin": false, "rise_in_the_cell's_pressure_from_start_to_top_GPa": 0.8}}, {"cell": 2, "solution_energy_eV": {"r²SCAN": 0.66, "PBEsol": 0.45, "RPBE": 0.66}, "barrier_eV": {"r²SCAN": 2.16, "PBEsol": 2.11, "RPBE": 1.92}, "top_over_the_element_eV": {"r²SCAN": 2.82, "PBEsol": 2.56, "RPBE": 2.58}, "end_over_start_eV": {"r²SCAN": 1.88, "RPBE": 1.7}, "log10_of_the_hop's_rate_per_s": {"100 °C": {"r²SCAN": -16.3, "PBEsol": -15.6, "RPBE": -13.0, "spread": 3.3}, "400 °C": {"r²SCAN": -3.0, "PBEsol": -2.7, "RPBE": -1.2, "spread": 1.8}}, "in_r²SCAN": {"start's_distance_from_the_void_Å": 0.3, "at_the_start": {"neighbours": {"Ir": {"count": 5, "shortest_Å": 2.57, "mean_Å": 2.71}, "Ta": {"count": 6, "shortest_Å": 2.65, "mean_Å": 2.87}}, "charge_e": -0.42, "volume_Å³": 15.9, "moment_μB": 0.0, "atoms_near": "Ir 1.41 2.15 0.04; Ta -0.55 -0.38 -2.56; Ir 2.53 -0.38 0.69; Ta -2.23 0.43 1.46; Ir -1.70 -2.10 -0.12; Ir -0.48 -1.36 2.35; Ta 1.01 -2.58 0.63; Ir -2.64 0.42 -1.06; Ta -0.96 2.65 -0.95; Ta 0.87 1.00 2.74; Ta 2.33 0.47 -1.92"}, "host_atoms_displaced_over_1_Å_at_the_start": {"Ir": 1}, "rise_in_the_cell's_pressure_on_insertion_GPa": 2.3, "estimated_change_at_a_relaxed_volume_eV": {"solution_energy": -0.09, "barrier": -0.11}, "at_the_top": {"neighbours": {"Ir": {"count": 5, "shortest_Å": 2.59, "mean_Å": 2.79}, "Ta": {"count": 5, "shortest_Å": 2.57, "mean_Å": 2.97}}, "charge_e": -0.28, "volume_Å³": 16.3, "moment_μB": 0.0, "atoms_near": "Ta 0.24 0.77 -2.44; Ir 0.28 -0.25 2.56; Ta 1.82 -1.68 0.99; Ta -1.51 1.65 1.50; Ir -1.99 -1.43 -1.20; Ir -2.20 1.40 -1.01; Ir 0.52 -2.07 -1.82; Ir 2.87 0.62 0.77; Ta -2.09 -1.48 2.16; Ir 1.68 2.97 0.02; Ta -0.29 -3.55 0.18"}, "moving_most_across_the_top": "the guest", "at_the_end": {"neighbours": {"Ir": {"count": 5, "shortest_Å": 2.57, "mean_Å": 2.73}, "Ta": {"count": 5, "shortest_Å": 2.66, "mean_Å": 2.83}}, "charge_e": -0.46, "volume_Å³": 16.8, "moment_μB": 0.0}, "jump_Å": 2.1, "neighbours_left_behind": 5, "other_atoms_that_moved_over_1_Å": ["Ir 2.0", "Ta 1.2"], "band": [[0.0, 0.0], [0.1, 0.08], [0.1, 0.33], [0.2, 1.21], [0.3, 1.72], [0.5, 1.78], [0.8, 1.83], [1.3], [1.7, 1.86], [1.9, 1.78], [2.1, 1.72]], "other_bands'_tops_eV": ["2.22", "2.39 (unfinished)", "3.17 (unfinished)", "3.41 (unfinished)"], "proposed_paths_that_gave_no_band": 1, "moved_with_spin": false, "rise_in_the_cell's_pressure_from_start_to_top_GPa": 1.03}}, {"cell": 2, "took_the_site_of_a_host_atom": "Ir", "solution_energy_eV": {"r²SCAN": 1.49, "PBEsol": 1.26, "RPBE": 1.38}, "barrier_eV": {"r²SCAN": 3.31, "PBEsol": 3.26, "RPBE": 3.1}, "top_over_the_element_eV": {"r²SCAN": 4.8, "PBEsol": 4.53, "RPBE": 4.48}, "end_over_start_eV": {"r²SCAN": 2.51, "PBEsol": 2.43, "RPBE": 2.36}, "log10_of_the_hop's_rate_per_s": {"100 °C": {"r²SCAN": -31.8, "PBEsol": -31.2, "RPBE": -29.0, "spread": 2.8}, "400 °C": {"r²SCAN": -11.6, "PBEsol": -11.3, "RPBE": -10.1, "spread": 1.5}}, "in_r²SCAN": {"start's_distance_from_the_void_Å": 1.3, "at_the_start": {"neighbours": {"Ir": {"count": 5, "shortest_Å": 2.73, "mean_Å": 2.95}, "Ta": {"count": 8, "shortest_Å": 2.79, "mean_Å": 3.0}}, "charge_e": -0.31, "volume_Å³": 16.4, "moment_μB": 0.0}, "host_atoms_displaced_over_1_Å_at_the_start": {"Ir": 2, "Ta": 2}, "rise_in_the_cell's_pressure_on_insertion_GPa": 2.54, "estimated_change_at_a_relaxed_volume_eV": {"solution_energy": -0.11, "barrier": -0.17}, "at_the_top": {"neighbours": {"Ir": {"count": 5, "shortest_Å": 2.52, "mean_Å": 2.9}, "Ta": {"count": 5, "shortest_Å": 2.6, "mean_Å": 2.82}}, "charge_e": -0.36, "volume_Å³": 16.8, "moment_μB": 0.0}, "moving_most_across_the_top": "the guest", "at_the_end": {"neighbours": {"Ir": {"count": 6, "shortest_Å": 2.61, "mean_Å": 2.89}, "Ta": {"count": 6, "shortest_Å": 2.73, "mean_Å": 2.91}}, "charge_e": -0.35, "volume_Å³": 16.7, "moment_μB": 0.0}, "jump_Å": 3.56, "neighbours_left_behind": 9, "other_atoms_that_moved_over_1_Å": ["Ir 1.8", "Ir 1.6", "Ir 1.4", "Ta 1.3", "Ir 1.2", "Ir 1.2", "Ir 1.1"], "band": [[0.0, 0.0], [0.1, 0.37], [0.2, 0.54], [0.5, 1.2], [0.5, 1.33], [0.8, 1.99], [1.7, 2.91], [2.6, 3.32], [3.1, 2.98], [3.5, 2.56], [3.6, 2.43]], "other_bands'_tops_eV": ["3.69 (unfinished)", "4.52 (unfinished)", "4.71 (unfinished)", "4.81 (unfinished)"], "proposed_paths_that_gave_no_band": 1, "moved_with_spin": false, "rise_in_the_cell's_pressure_from_start_to_top_GPa": 1.37}}, {"cell": 3, "doubts": ["Some of these results are doubtful; see the notes after them."], "solution_energy_eV": {"r²SCAN": 1.34, "PBEsol": 1.02, "RPBE": 1.25}, "barrier_eV": {"PBEsol": 1.23, "RPBE": 1.29}, "top_over_the_element_eV": {"PBEsol": 2.26, "RPBE": 2.53}, "end_over_start_eV": {"r²SCAN": 0.7, "PBEsol": 0.82, "RPBE": 0.69}, "log10_of_the_hop's_rate_per_s": {"100 °C": {"r²SCAN": -5.7, "PBEsol": -3.8, "RPBE": -4.5, "spread": 1.9}, "400 °C": {"r²SCAN": 2.8, "PBEsol": 3.9, "RPBE": 3.5, "spread": 1.1}}, "in_r²SCAN": {"start's_distance_from_the_void_Å": 0.8, "at_the_start": {"neighbours": {"Ir": {"count": 5, "shortest_Å": 2.62, "mean_Å": 2.81}, "Ta": {"count": 6, "shortest_Å": 2.67, "mean_Å": 2.93}}, "charge_e": -0.36, "volume_Å³": 16.3, "moment_μB": 0.0, "atoms_near": "Ir -0.31 -1.05 -2.38; Ir -2.17 1.49 -0.14; Ir 1.23 -2.36 0.01; Ta 2.40 0.62 1.01; Ta 0.21 2.83 0.05; Ir 0.62 -0.40 2.76; Ta -2.55 -1.25 -0.78; Ta -1.40 1.20 2.34; Ta -1.16 -2.10 1.86; Ta 2.38 -0.84 -1.81; Ir 2.25 1.91 -1.47"}, "host_atoms_displaced_over_1_Å_at_the_start": {"Ir": 2, "Ta": 1}, "rise_in_the_cell's_pressure_on_insertion_GPa": 2.59, "estimated_change_at_a_relaxed_volume_eV": {"solution_energy": -0.13, "barrier": 0.0}, "at_the_top": {"neighbours": {"Ir": {"count": 4, "shortest_Å": 2.57, "mean_Å": 2.63}, "Ta": {"count": 6, "shortest_Å": 2.7, "mean_Å": 2.9}}, "charge_e": -0.4, "volume_Å³": 15.8, "moment_μB": 0.0, "atoms_near": "Ir -0.04 1.07 -2.33; Ir 1.61 -2.02 0.05; Ir -2.01 1.66 -0.43; Ta 2.48 0.81 0.71; Ir 0.79 -0.23 2.61; Ta -1.01 -1.95 1.74; Ta -2.37 -1.07 -1.07; Ta -1.26 1.35 2.12; Ta 0.45 2.96 -0.31; Ta 2.47 -0.48 -2.13; Ir -3.17 -0.22 1.35"}, "moving_most_across_the_top": "Ir, 2.6 Å from the guest", "at_the_end": {"neighbours": {"Ir": {"count": 3, "shortest_Å": 2.63, "mean_Å": 2.65}, "Ta": {"count": 5, "shortest_Å": 2.71, "mean_Å": 2.85}}, "charge_e": -0.48, "volume_Å³": 17.6, "moment_μB": 0.0}, "jump_Å": 2.47, "neighbours_left_behind": 7, "other_atoms_that_moved_over_1_Å": ["Ir 1.8"], "band": [[0.0, 0.0], [0.4, 1.46], [0.2, 1.14], [0.5, 0.85], [0.5, 0.95], [1.0, 1.25], [2.0, 0.66], [2.6, 0.31], [2.8, 0.28], [2.5, 0.5], [2.5, 0.85]], "band's_warnings": ["neb_end_point"], "other_bands'_tops_eV": ["1.46", "2.42 (unfinished)"], "proposed_paths_that_gave_no_band": 2, "moved_with_spin": false, "rise_in_the_cell's_pressure_from_start_to_top_GPa": -0.03}, "notes_on_the_results": {"doubts": ["The motion across the top is chiefly that of other atoms, so the barrier of the hopping atom's own step may differ."]}}, {"cell": 3, "solution_energy_eV": {"r²SCAN": 0.52, "PBEsol": 0.02, "RPBE": 0.33}, "barrier_eV": {"r²SCAN": 3.11, "PBEsol": 3.09, "RPBE": 2.93}, "top_over_the_element_eV": {"r²SCAN": 3.62, "PBEsol": 3.11, "RPBE": 3.26}, "end_over_start_eV": {"r²SCAN": 0.83, "PBEsol": 0.73, "RPBE": 0.81}, "log10_of_the_hop's_rate_per_s": {"100 °C": {"r²SCAN": -29.1, "PBEsol": -28.8, "RPBE": -26.7, "spread": 2.4}, "400 °C": {"r²SCAN": -10.1, "PBEsol": -10.0, "RPBE": -8.8, "spread": 1.3}}, "in_r²SCAN": {"start's_distance_from_the_void_Å": 1.2, "at_the_start": {"neighbours": {"Ir": {"count": 5, "shortest_Å": 2.95, "mean_Å": 3.0}, "Ta": {"count": 8, "shortest_Å": 2.83, "mean_Å": 3.13}}, "charge_e": -0.29, "volume_Å³": 18.0, "moment_μB": 0.0, "atoms_near": "Ta -0.45 1.73 2.19; Ta 0.31 -1.05 -2.63; Ta 1.62 -0.81 2.29; Ir -0.03 -2.64 1.31; Ir 2.57 -0.02 -1.45; Ir -2.12 -1.04 -1.79; Ir -2.09 2.21 -0.01; Ir -1.24 -0.66 2.76; Ta 0.34 2.99 -0.92; Ta -2.55 -1.71 0.73; Ta 2.11 -2.55 -0.54; Ta -1.73 1.60 -2.42; Ta 2.79 1.74 0.91; Ir 0.99 1.43 -2.99"}, "host_atoms_displaced_over_1_Å_at_the_start": {"Ir": 4, "Ta": 2}, "rise_in_the_cell's_pressure_on_insertion_GPa": 1.71, "estimated_change_at_a_relaxed_volume_eV": {"solution_energy": -0.05, "barrier": -0.12}, "at_the_top": {"neighbours": {"Ir": {"count": 3, "shortest_Å": 2.5, "mean_Å": 2.64}, "Ta": {"count": 5, "shortest_Å": 2.61, "mean_Å": 2.88}}, "charge_e": -0.48, "volume_Å³": 17.6, "moment_μB": 0.0, "atoms_near": "Ir -1.59 1.88 -0.47; Ir 2.48 -0.69 -0.04; Ta 0.38 -0.22 2.58; Ta -1.07 -0.26 -2.44; Ta 0.55 -2.63 -0.28; Ir -1.46 -1.98 1.42; Ta 0.66 2.68 0.82; Ir 2.52 1.21 1.86; Ta -2.47 -2.34 -0.86"}, "moving_most_across_the_top": "the guest", "at_the_end": {"neighbours": {"Ir": {"count": 5, "shortest_Å": 2.62, "mean_Å": 2.84}, "Ta": {"count": 8, "shortest_Å": 2.75, "mean_Å": 3.07}}, "charge_e": -0.44, "volume_Å³": 16.8, "moment_μB": 0.0}, "jump_Å": 2.63, "neighbours_left_behind": 7, "other_atoms_that_moved_over_1_Å": ["Ir 3.3"], "band": [[0.0, 0.0], [0.4, 1.08], [0.7, 1.96], [1.0, 1.89], [0.8, 1.58], [1.1, 1.75], [1.3, 2.85], [1.7, 3.22], [2.8, 1.55], [2.9, 1.0], [2.6, 0.85]], "band's_warnings": ["neb_end_point"], "other_bands'_tops_eV": ["3.82", "4.62 (unfinished)", "4.74 (unfinished)", "5.38 (unfinished)"], "moved_with_spin": false, "rise_in_the_cell's_pressure_from_start_to_top_GPa": 1.33}}], "run_times": ["a search for paths on the learned potential PET-MAD-S 1.6 (101 atoms): 2,659 s on 16 vCPUs (Intel Xeon).", "r²SCAN relaxations and elastic bands in our DFT code, for a guest in a void, 15 runs (101 atoms): 53 to 178 s each on one H100.", "searches for saddles and their ends with a learned potential, and not DFT, 7 runs (101 atoms): 55 to 175 s each on one shared H100.", "searches for lower electronic states, and single points in r²SCAN, PBEsol and RPBE, in our DFT code, 7 runs (100 to 101 atoms): 60 to 200 s each on one H100.", "a search for paths on the learned potential PET-MAD-S 1.6 (101 atoms): 1,768 s on 4 vCPUs (AMD EPYC).", "r²SCAN relaxation of an element's crystal in our DFT code (1 atoms): 13 s on 8 vCPUs (AMD EPYC).", "PBEsol relaxation of an element's crystal in our DFT code (1 atoms): 11 s on 8 vCPUs (AMD EPYC).", "RPBE relaxation of an element's crystal in our DFT code (1 atoms): 29 s on 8 vCPUs (Intel Xeon).", "searches for lower electronic states, and single points in r²SCAN, PBEsol and RPBE, in our DFT code, 2 runs (100 atoms): 58 to 59 s each on one H200."]}